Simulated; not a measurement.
{"formula": "Yb2Te4O11", "space_group": "C2/c", "property": "relaxed structure and formation energy", "method": {"name": "r²SCAN", "program": "dft", "known_error": "On oxides and halides in our tests, it missed measured formation enthalpies by 0.07 eV per atom and volumes by 1% on average. Its competing phases and elements may have used any of our builds. Put on one zero, their energies agreed within 0.13 meV per atom in nine of ten, but about one magnetic run in fifty ended in another state."}, "notes": ["A learned potential took the relaxation's first steps, and DFT finished it. No distortion of lower symmetry was looked for, except any that an order of spins or orbitals brings, so the crystal may be unstable against one.", "The values with spin–orbit coupling rest on a further run, with no atom moved and the spins started along c. All the others leave it out.", "The hull is built from a list of measured and predicted phases of these elements, in the same method. Most of those were relaxed by a learned potential and then loosely by DFT, which in a few left the potential's cell as it was.", "A label such as Te1 counts that element's sites, in the structure's order.", "The formation energy is relative to fcc Yb, trigonal Te and O₂ molecules.", "Our list of phases has no other structure of this formula, so none was compared.", "r²SCAN binds trivalent Yb too weakly, by about 0.6 eV for each Yb atom beyond its usual error, and divalent YbCl₂ by 0.4, in our tests against measurement. It also puts Yb's filled 4f levels too high, which narrows the gap of a compound of divalent Yb or closes it.", "Beside the open 4f shell of trivalent Ce, Eu or Yb, the gap in r²SCAN usually opens at the 4f levels, and was 4 to 8 times too narrow in our tests on five oxides.", "r²SCAN can choose the wrong magnetic order, or give one to a crystal that really has none."], "caution": "Some of these results are doubtful; see the notes after them.", "structure": {"cell": {"a": 12.311, "b": 5.088, "c": 16.045, "beta": 105.78}, "sites": [["Yb", "8f", 0.1193, 0.2483, 0.0364], ["Te", "8f", 0.1213, 0.2191, 0.6977], ["Te", "8f", 0.1285, 0.2202, 0.3753], ["O", "4e", 0, 0.6491, 0.25], ["O", "8f", 0.0226, 0.0781, 0.5944], ["O", "8f", 0.0695, 0.3958, 0.4556], ["O", "8f", 0.1478, 0.4434, 0.1661], ["O", "8f", 0.2086, 0.0447, 0.9485], ["O", "8f", 0.2455, 0.0614, 0.6255]], "relaxed_in": "r²SCAN", "before_relaxation": {"source": "a measured one from the Crystallography Open Database", "space_group": "C2/c", "cell": {"a": 12.326, "b": 5.067, "c": 15.939, "beta": 106.18}, "sites": [["Yb", "8f", 0.1195, 0.2479, 0.0367], ["Te", "8f", 0.1223, 0.2238, 0.6996], ["Te", "8f", 0.1269, 0.2225, 0.3738], ["O", "4e", 0, 0.6456, 0.25], ["O", "8f", 0.0245, 0.0824, 0.5956], ["O", "8f", 0.069, 0.3951, 0.4558], ["O", "8f", 0.1496, 0.4399, 0.1683], ["O", "8f", 0.2062, 0.0453, 0.9469], ["O", "8f", 0.2487, 0.0564, 0.6283]]}}, "values": {"formation_energy_eV_per_atom": -1.846, "energy_above_hull_meV_per_atom": 0, "cohesive_energy_eV_per_atom": 4.46, "band_gap_eV": 0.59, "gap_is_direct": false, "least_direct_gap_eV": 0.61, "density_g_per_cm3": 7.09, "volume_Å3_per_atom": 14.22, "magnetic_order": "ferromagnetic", "kind_of_order_is_decided_in_this_method": false, "net_moment_μB_per_formula_unit": 2.0, "formation_energy_with_spin_orbit_eV_per_atom": -1.847, "band_gap_with_spin_orbit_eV": 0.61, "dimensions_of_bonding": 3, "is_polar": false, "nearest_neighbours_Å": {"Te–O": 1.84, "Yb–O": 2.21}, "neighbours": {"Yb": "8 O at 2.21 to 2.49 Å", "Te1": "4 O (3 at 1.84 to 2.02 and 1 at 2.30 Å)", "Te2": "3 O (1 at 1.87, 1 at 1.88 and 1 at 1.91 Å) [TeO₃ trigonal pyramid]", "O1": "2 Te at 2.02 Å (141° apart)", "O2, O3 and O5": "1 Te at 1.87 to 1.91 Å and 2 Yb at 2.21 to 2.49 Å", "O4": "1 Te at 1.84 Å and 1 Yb at 2.25 Å", "O6": "2 Te at 1.91 and 2.30 Å and 1 Yb at 2.39 Å"}, "shortest_distances_of_other_pairs_Å": {"Yb–Yb": 3.71}, "lowest_mixture_of_other_formulas": [{"formula": "Yb2Te5O13", "space_group": "P-1", "share_of_atoms": 0.915, "formation_energy_eV_per_atom": -1.735, "structure_is_from": "the Materials Project"}, {"formula": "Yb6TeO12", "space_group": "R-3", "share_of_atoms": 0.083, "formation_energy_eV_per_atom": -3.074, "structure_is_by_analogy": true}, {"formula": "Te", "share_of_atoms": 0.002}], "energy_above_that_mixture_meV_per_atom": -4}, "measured": ["Measured at an unlisted temperature: a = 12.326 Å, b = 5.067 Å, c = 15.939 Å and β = 106.18° (Meier and Schleid, Zeitschrift für Naturforschung B 59, 881, 2004; COD 7222553). The relaxed volume is 1.2% larger. In the measured cell, the relaxed fractional coordinates put every atom within 0.06 Å of its measured place."], "notes_on_the_results": {"notes": ["The lowest orders that were compared lie within 1 meV per magnetic atom of each other, so in this method the crystal would order only below about 10 K, if at all, unless other pairs of spins couple more strongly.", "Through its 8 O, Yb shares edges with 3 Yb and 1 Te, and corners with 7 Te. Through its 4 O, Te1 shares an edge with 1 Yb, and corners with 2 Yb and 2 Te (Te–O–Te 117 to 141°). Through its 3 O, Te2 shares corners with 5 Yb and 1 Te (Te–O–Te 117°).", "The relaxed crystal is itself among the listed phases, one from the Materials Project, and the Materials Project or the COD lists a sample in its space group.", "The magnetic order is undecided, since the lowest states are too close to rank with confidence.", "The band gap is indirect, from Γ to the zone-boundary point k = (0.5, 0.5, 0). Both edges of the gap belong to the minority spin. The least direct gap within one spin lies at Γ. Here k is in the reciprocal axes of the conventional cell.", "Spin–orbit coupling changes the gap by at most a third, and on average narrows the direct gaps by under a third of the least one, so the bands are taken not to be inverted by it. Its band edges weren't searched for again with spin–orbit coupling, so its gap with that may be too wide."]}, "run_times": {"relaxation_and_ground_state": ["The learned potential PET-MAD, first guess at the structure, which DFT may not use (34 atoms): 24 s on 4 vCPUs (AMD EPYC).", "r²SCAN single point, with its SCF unconverged (34 atoms, 25 k-points, spin-polarised): 6.0 min on 4 vCPUs (AMD EPYC 9R45).", "r²SCAN single point, 2 runs (34 atoms, spin-polarised): 56 s (25 k-points) and 74 s (108 k-points) on one H100 GPU.", "r²SCAN single point (34 atoms, 120 k-points, spin-polarised): 7.2 min on 16 vCPUs (AMD EPYC).", "r²SCAN relaxation (34 atoms, 48 k-points, spin-polarised, 10 steps): 18 min on 16 vCPUs (AMD EPYC).", "r²SCAN single point, 17 runs: from 12 s (34 atoms, 48 k-points, light settings) to 2.8 min (34 atoms, 108 k-points, spin-polarised) on 16 vCPUs, summing to 15 min.", "r²SCAN single point with band energies, with its SCF unconverged, 2 runs (34 atoms, 108 k-points, bands at 104 k-points, spin-polarised): 6.1 to 17 min each on 16 vCPUs.", "r²SCAN single point with band energies (34 atoms, 108 k-points, bands at 104 k-points, spin-polarised): 7.4 min on 32 vCPUs (AMD EPYC).", "r²SCAN single point with band energies (34 atoms, 108 k-points, bands at 20 k-points, spin-polarised): 76 s on one H100 GPU.", "r²SCAN single point with band energies (34 atoms, 30 k-points, bands at 16 k-points, spin-polarised): 3.4 min on 16 vCPUs (AMD EPYC).", "r²SCAN+SOC single point with band energies (34 atoms, 30 k-points, bands at 16 k-points): 98 s on one H100 GPU.", "Together these used 22 vCPU-hours and 5.1 min of an H100."]}}